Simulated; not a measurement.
{"formula": "TiPtIn", "space_group": "P-62m", "property": "electric field gradients and quadrupole couplings", "method": {"name": "r²SCAN", "program": "dft", "known_error": "These runs use the DFT code's usual PAW data, as the ground state did."}, "notes": ["The gradients are for atoms at rest. Vzz is the tensor's principal value of largest size. A coupling is the size of eQVzz/h, for the isotope's tabulated quadrupole moment Q (Stone, IAEA, INDC(NDS)-0833, 2021). A site's number counts its element's sites in the structure's order.", "Spin–orbit coupling is left out, which can move the gradients at and beside Pt and In. In our tests it moved some heavy elements' by next to nothing, and Bi's in Bi₂Se₃ by over half.", "The remaining notes are on the crystal's structure and ground state.", "r²SCAN can give a metal moments that are too large, or that the real one lacks, and can choose the wrong order."], "caution": "Some of these results are doubtful; see the notes after them.", "structure": {"cell": {"a": 7.582, "c": 3.18}, "sites": [["Ti", "3f", 0.382, 0, 0], ["Pt", "1a", 0, 0, 0], ["Pt", "2d", "1/3", "2/3", 0.5], ["In", "3g", 0.7133, 0, 0.5]], "relaxed_in": "r²SCAN", "starting_structure": "a calculated one from the Alexandria database"}, "values": {"sites": {"Ti": {"Vzz_1e21_V_per_m2": -2.8, "asymmetry": 0.99, "isotope": "49Ti", "quadrupole_coupling_size_MHz": 16.8, "highest_NQR_line_MHz": 3.21}, "Pt1": {"Vzz_1e21_V_per_m2": 13.4, "asymmetry": 0.03, "Vzz_axis": "along c"}, "Pt2": {"Vzz_1e21_V_per_m2": 21.5, "asymmetry": 0.03, "Vzz_axis": "along c"}, "In": {"Vzz_1e21_V_per_m2": 10.1, "asymmetry": 0.04, "isotope": "115In", "quadrupole_coupling_size_MHz": 189, "highest_NQR_line_MHz": 31.4}}}, "ground_state": {"method": "r²SCAN", "program": "dft", "energy_above_hull_meV_per_atom": 57, "magnetic_order": "antiferromagnetic", "kind_of_order_is_decided_in_this_method": false}, "notes_on_the_results": {"notes": ["By Löwdin's projections in the DFT code, Pt1's d orbitals hold 9.05 electrons, and dxy + dx²−y² − (dxz + dyz)/2 − dz² is −0.12, with z along the axis of Vzz; Pt2's d orbitals hold 8.98 electrons, and dxy + dx²−y² − (dxz + dyz)/2 − dz² is −0.07, with z along the axis of Vzz. These counts move charge from anions to cations, so they compare only between sites with like neighbours, and to about 0.03 electron. A positive imbalance makes Vzz more positive, but uneven p orbitals, which aren't counted, often outweigh it.", "The gradient at Pt1 and Pt2 is what is left of large parts that cancel.", "At Ti and In, a coarser mesh of k-points may change the gradient by up to a quarter, or by 0.04 × 10²¹ V/m² where it is small.", "We haven't compared a gradient at Pt1 and Pt2 with measurement, so the known error doesn't cover it.", "The gradients are those of the magnetic state, whose order, uneven filling of the orbitals or slight distortion can give a site a gradient or an asymmetry that the structure's symmetry forbids. Where it makes a site's atoms differ, the largest is given. Vzz runs from −2.80 to +2.69 at Ti. An NQR line leaves out the hyperfine field of that order, which would split it.", "Where the asymmetry is near 1, Vzz's sign and axis say little."]}, "run_times": {"this_property": ["r²SCAN single point with electric field gradients (18 atoms, 616 k-points, spin-polarised): 3.9 min on 16 vCPUs (Intel Xeon).", "r²SCAN single point with electric field gradients on a coarser k-mesh as a check (18 atoms, 288 k-points, spin-polarised): 2.8 min on 16 vCPUs (Intel Xeon).", "r²SCAN single point (18 atoms, 360 k-points, spin-polarised): 2.6 min on 16 vCPUs (Intel Xeon).", "Together these used 2.5 vCPU-hours."]}}